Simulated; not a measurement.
{"series": "Zr(CH3NCH2)(N(CH3)2)*, on the clean faces of conductors", "what_changes": "the face", "about": "These values are gathered from the members' own records, and the series may have further members that aren't given here. A pair of members is compared in the methods that have both. The methods disagree on it if two put it in opposite orders, each by more than any stated margin, and it's otherwise too close to tell if one is within that margin. Signs are counted likewise. A percentage is null where the mean size is within the margin. Agreement between methods doesn't show that they're right.", "quantities": [{"quantity": "the energy of Zr(solid) + 4 CH4(g) + 2 NH3(g) → Zr(CH3NCH2)(N(CH3)2)* + 5.5 H2(g), in eV", "methods_and_checks": ["Plane-wave PAW DFT. rev-vdW-DF2 made the structures and vibrations, from starts that learned potentials proposed, and r²SCAN+rVV10, optB88-vdW and RPBE are single points on those structures. optB88-vdW is close kin to rev-vdW-DF2, so their agreement shows little, and RPBE has no dispersion, so it binds large fragments too weakly. A star marks what is adsorbed. Each fragment is alone in its cell on a clean face, where a film that grows is crowded and rough. Energies are electronic, with no zero-point energy unless they say so. Against 9 binding energies of H, O and small molecules on Ru, Rh and Ir, derived from measurements, the mean absolute error was 0.33 eV (29% of the mean size) in rev-vdW-DF2, 0.49 (43%) in r²SCAN+rVV10, 0.33 (29%) in optB88-vdW and 0.29 (25%) in RPBE. In rev-vdW-DF2, all of them were too strong. RPBE's error is mostly that of NH₃ and two alkanes, which it binds too weakly or not at all. In rev-vdW-DF2, 7 differences between them of over 0.2 eV (0.61 on average) were 25% off, and 100% had the right sign. So rev-vdW-DF2 missed our pass mark (0.2 eV and 25%, with differences under 50% off and 85% right in sign). Trends between faces are barely tested. No measured case had a halogen, a precursor or a large ligand, or was on Mo or a compound. In all 26 whole reactions that were checked against tabulated enthalpies (of metal halides, carbonyls and RuO₄), all four methods put the way from the gaseous precursor to the film too far uphill, by a mean 1.6 to 1.9 eV a molecule (47% to 57% of the mean size). Their spread doesn't show this error, and how it's shared among the steps is unknown."], "members": [{"member": "D0₂₃-ZrAl₃(110)", "rev-vdW-DF2": 1.41, "r²SCAN+rVV10": 1.67, "optB88-vdW": 1.28, "RPBE": 3.36}, {"member": "ZrSi₂(021)", "rev-vdW-DF2": 1.19, "r²SCAN+rVV10": 1.47, "optB88-vdW": 1.1, "RPBE": 3.28}], "agreement": {"margin": 0.05, "all methods but RPBE": {"on_each_member's_sign": {"agree": 2, "disagree": 0}, "on_each_pair's_order": {"agree": 1, "disagree": 0}}, "all methods": {"on_each_member's_sign": {"agree": 2, "disagree": 0}, "on_each_pair's_order": {"agree": 1, "disagree": 0}}, "r²SCAN+rVV10 against rev-vdW-DF2": {"on_each_member's_sign": {"agree": 2, "disagree": 0}, "on_each_pair's_order": {"agree": 1, "disagree": 0}, "mean_difference": 0.27, "mean_absolute_difference_as_percent_of_the_mean_size": 20.8, "mean_absolute_difference_in_changes_between_members_as_percent_of_their_mean_size": 9.1}, "optB88-vdW against rev-vdW-DF2": {"on_each_member's_sign": {"agree": 2, "disagree": 0}, "on_each_pair's_order": {"agree": 1, "disagree": 0}, "mean_difference": -0.11, "mean_absolute_difference_as_percent_of_the_mean_size": 8.5, "mean_absolute_difference_in_changes_between_members_as_percent_of_their_mean_size": 18.2}, "RPBE against rev-vdW-DF2": {"on_each_member's_sign": {"agree": 2, "disagree": 0}, "on_each_pair's_order": {"agree": 1, "disagree": 0}, "mean_difference": 2.02, "mean_absolute_difference_as_percent_of_the_mean_size": 155.4, "mean_absolute_difference_in_changes_between_members_as_percent_of_their_mean_size": 63.6}}}]}